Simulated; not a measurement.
{"step": "CH3CH2I* → CH2CH2I* + H*", "covered_by": "dmpd*, 2 in the cell, or 1.3 a nm²", "abbreviations": {"dmpd": "2,4-dimethylpentadienyl, C7H11"}, "face": "Ru(0001)", "about": "Part of a network of reactions for the thermal atomic layer deposition of Ru on itself. The slab was cut from the crystal at rev-vdW-DF2's lattice (a = 2.711, c = 4.276 Å), and is 6.4 Å thick, with its lowest 50% of atoms held. In rev-vdW-DF2's tests of this slab with Cl, CO and an adatom, a finer k-mesh than the energies' moved an energy of adsorption by up to 0.01 eV (0.5%), a wider cell (where the site was the same) by 0.01 eV (0.6%), and more held layers by 0.07 eV (3.3%), where the percentages are of those energies' mean size.", "method": "Plane-wave PAW DFT in our DFT code. rev-vdW-DF2 made the structures and vibrations, from starts that learned potentials proposed, and r²SCAN+rVV10, optB88-vdW and RPBE are single points on those structures. optB88-vdW is close kin to rev-vdW-DF2, so their agreement shows little. RPBE has no dispersion, so it binds large fragments too weakly, to the slab and to each other. A star marks what is adsorbed. Energies are electronic, with no zero-point energy unless they say so. PET-MAD ran with D3 dispersion. The slab is Ru100, with its lowest 50 atoms held, in a cell of 1.59 nm² by 25 Å, with a dipole correction. Its k-mesh is 2×2 shifted for structures and 3×3 shifted for energies, which are extrapolated from a Gaussian smearing of 0.2 eV. Each energy had a search for lower electronic states. rev-vdW-DF2's also tested for a magnet, and the other methods have spin only where it found one. In a bond or a structure the slab's atoms are marked (s) and the layer's (l), and z is from the slab's highest atom under the layer alone. Atoms count as bonded within 1.22 times the sum of their covalent radii plus 0.1 Å, and hollows of different stacking aren't told apart. Wavenumbers are with the slab held still, so by the reduced mass the stretch of a bond to one of its atoms is too low, by up to about half where that atom is much the lighter. The layer is held still too, so the stretch of a heavy atom's bond to one of its light atoms can be several times too low. The layer's copies are spectators, and whatever the equation names is added to them. Every structure has that same count, which stay whole on the slab but are arranged anew, and its energy is taken against the layer alone, as its own search arranged it, which needn't be the lowest way. What is added can squeeze the spectators into the rest of a small cell, which can cost more than on a wide face at this coverage. Only a metal atom that is added, bare or in a complex, may bond to spectators, and not if one of its ligands is their like. Any other bond to one counts as another species, and so as another step. Whether such a layer would form, or last at a process's temperature, isn't tested here. Each reactant and product is at its lowest found, in a cell of its own with the whole layer.", "the_layer_alone_in_rev-vdW-DF2": {"copies_by_their_bonds": {"C to 1 Ru (×3); C to 3 Ru (×2); H to 1 Ru": 2}}, "search": "The learned potential PET-MAD began 18 scans and 40 guesses with the bonds half made, tried tops in 112 further arrangements of the spectators, and refined the lowest. DFT tried 3 of its lowest paths, and a lower one may exist. Moves between sites, of the spectators too, are taken to be faster than the step.", "known_errors": ["Against 15 barriers of small molecules on Ru, Rh, Ir and NiAl, derived from measurements (three are those of functionals that match molecular beams, one of them RPBE), the mean absolute error was 0.41 eV (46% of the mean size) in rev-vdW-DF2, 0.50 (55%) in r²SCAN+rVV10, 0.35 (39%) in optB88-vdW and 0.16 (18%) in RPBE. On average rev-vdW-DF2 put the 7 from the gas 0.56 eV (77%) too low, the 5 splittings on the surface 0.29 eV (31%) too low and the 3 recombinations 0.28 eV (22%) too high. In rev-vdW-DF2, 29 differences between them of over 0.2 eV (0.87 on average) were 58% off, and 86% had the right sign. So rev-vdW-DF2 missed our pass mark (0.2 eV and 25%, with differences under 50% off and 85% right in sign). RPBE met it. Trends between faces are barely tested. No measured case had a halogen, a precursor or a large ligand, or was on Mo or a silicide.", "That check is of clean faces. Among spectators only two values were checked, water's binding among O on Ru and CO's barrier to burning among O on Rh (with 0.44 of a layer, against the measured 0.5), and the mean absolute error was 0.18 eV (20% of the mean size) in rev-vdW-DF2, 0.33 (37%) in r²SCAN+rVV10, 0.18 (21%) in optB88-vdW and 0.27 (30%) in RPBE. These are too few for a pass.", "A lower arrangement may exist. A fragment that is no step's reactant has seldom had such a start.", "Of 161 random states and tops on covered faces, a search twice as long from another seed found one lower by over 0.1 eV for 29 (18%), by 1.12 eV at most, and only a higher one for 25. It found one for 1 of the 2 that had none.", "In 14 random cases with no spin in the narrower cells, VASP's r²SCAN+rVV10 gave the saddles' heights over their two ends within 0.008 eV of this program's on average (1.0% of their mean size), and 0.04 eV at worst."], "outcome": "The top is a saddle that was converged on DFT's forces, with a negative curvature along its mode. DFT relaxations from its two sides gave the structures before and after it. Those could stop at 0.05 eV/Å, so either may be a shelf and no true minimum. The saddle's mode hardly changes the reacting C–H distance, so it's mainly another motion, such as a turn, a slide or an approach to the slab.", "top_above_the_reactants_eV": {"covered": {"rev-vdW-DF2": 0.17, "r²SCAN+rVV10": 0.16, "optB88-vdW": 0.2, "RPBE": 0.25, "range": "0.09 eV, 46% of their mean size (0.04 eV without RPBE)"}, "clean": {"rev-vdW-DF2": 0.1, "r²SCAN+rVV10": 0.13, "optB88-vdW": 0.11, "RPBE": 0.17}}, "top_above_the_free_molecule_eV": {"covered": {"rev-vdW-DF2": -1.12, "r²SCAN+rVV10": -1.3, "optB88-vdW": -1.1, "RPBE": 0.0, "range": "1.30 eV, 148% of their mean size (0.20 eV without RPBE)", "signs": "too near zero to tell"}, "clean": {"rev-vdW-DF2": -1.33, "r²SCAN+rVV10": -1.51, "optB88-vdW": -1.28, "RPBE": -0.28}}, "rise_of_the_top_from_the_clean_face_eV": {"rev-vdW-DF2": 0.21, "r²SCAN+rVV10": 0.21, "optB88-vdW": 0.18, "RPBE": 0.28, "range": "0.10 eV, 45% of their mean size (0.03 eV without RPBE)", "signs": "agree"}, "rates": {"about": "By transition-state theory, at kT/h over the highest in free energy of the top and the two sides, with no tunnelling, diffusion or count of equivalent paths. Where two fragments meet, a constant is per site, and is to be multiplied by both coverages. The adsorbate's atoms vibrate harmonically on a rigid slab, with imaginary modes and those under 50 cm⁻¹ raised to that, which understates the entropy of what is loosely bound. They leave out the layer's own vibrations and the entropy of its arrangements. The products apart have no energy here, so no rise to them is counted.", "°C": [200, 300, 400], "forward": {"rev-vdW-DF2_zero_point_change_to_the_top_eV": -0.07, "rev-vdW-DF2_prefactor_over_the_top_at_300_°C_per_s": "5.1e+12", "log10_rate_constant_per_s": {"rev-vdW-DF2": [11.6, 11.9, 12.0], "r²SCAN+rVV10": [11.7, 11.9, 12.1], "optB88-vdW": [11.3, 11.6, 11.8], "RPBE": [10.8, 11.1, 11.4], "range": [0.9, 0.8, 0.7], "range_without_RPBE": [0.4, 0.3, 0.3]}}, "from_the_gas": {"about": "Of an ideal gas that is trapped at every collision, and then either leaves or takes this step, on 15 sites a nm². It assumes a free way to where the path begins, which may be a ready hole in the layer, so the real chance may be orders of magnitude lower.", "collisions_per_site_and_s_at_10_Pa": [6500.0, 5900.0, 5400.0], "log10_chance_per_collision_if_the_way_in_is_free": {"rev-vdW-DF2": [0.0, 0.0, 0.0], "r²SCAN+rVV10": [0.0, 0.0, 0.0], "optB88-vdW": [0.0, 0.0, 0.0], "RPBE": [-3.2, -3.2, -3.1], "range": [3.2, 3.2, 3.1], "range_without_RPBE": [0.0, 0.0, 0.0]}}}, "in_rev-vdW-DF2": {"apart": {"CH3CH2I*": "I to 3 Ru", "H*": "H to 3 Ru"}, "along_the_path": {"before": {"eV_against_the_top_on_the_structures_mesh": -0.05, "parting_C1–H4_Å": 1.11, "bonded": "I to 3 Ru"}, "top": {"eV_against_the_top_on_the_structures_mesh": 0.0, "parting_C1–H4_Å": 1.16, "bonded": "I to 3 Ru"}, "after": {"eV_against_the_top_on_the_structures_mesh": -0.94, "parting_C1–H4_Å": 3.81, "bonded": "H to 3 Ru; I to 3 Ru"}}, "at_the_top": {"bonds_to_the_slab_Å": {"I8–Ru(s)": [2.72, 2.73, 2.83]}, "own_bonds_Å": {"C1–H2": 1.1, "C1–H3": 1.1, "C1–H4": 1.16, "C1–C5": 1.47, "C5–H6": 1.09, "C5–H7": 1.09, "C5–I8": 2.54}, "bader_charge_e": -0.09, "bader_charges_e": {"C1": 0.01, "H2": 0.01, "H3": 0.01, "H4": -0.01, "C5": -0.12, "H6": 0.02, "H7": 0.02, "I8": -0.03}, "work_function_eV": {"the_layer_alone": 3.85, "with_it": 3.6}, "wavenumbers_cm-1": "81i 39 57 62 97 115 120 192 277 612 821 860 963 1072 1150 1260 1335 1399 1429 2281 2960 3024 3027 3113", "to_the_nearest_spectators_Å": ["H2–H(l) 2.18", "H2–H(l) 2.89"], "structure_Å": "C1 0.00 0.00 3.16; H2 1.01 -0.31 3.45; H3 -0.10 1.09 3.26; H4 0.00 -0.19 2.03; C5 -1.05 -0.75 3.85; H6 -0.80 -1.74 4.26; H7 -1.79 -0.20 4.44; I8 -2.72 -1.59 2.14; Ru(s) -4.16 -2.44 -0.15; Ru(s) -1.43 -2.46 -0.10; Ru(s) -2.81 -0.06 -0.11; H(l) 2.90 0.40 2.62; H(l) 1.90 -2.99 2.80"}}, "notes": ["CH2CH2I* has no energy on this layer, as no state was found in which both stay whole, with no bond between them that would count as another species.", "Some of the clean face's values are from a cell of another width.", "On the clean face, the saddle's mode hardly changes the reacting C–H distance, so it's mainly another motion, such as a turn, a slide or an approach to the slab.", "Past the top further bonds part, to give C2H4* + H* + I*, so the path doesn't end at the equation's products."], "doubts": ["The barrier to getting through the layer from the gas has no estimate here, and may be what limits this step."], "run_times": ["a search for a fragment's layers with the learned potential PET-MAD (244 atoms): 5,777 s on 16 vCPUs (AMD EPYC).", "anneals by molecular dynamics, and relaxations with a learned potential, and not DFT (136 atoms): 109 s on one shared H100.", "relaxations with a learned potential, and not DFT (136 atoms): 1 s on one shared H100.", "rev-vdW-DF2 relaxation of a slab in our DFT code, 4 runs (136 atoms): 282 to 364 s each on 16 vCPUs (AMD EPYC).", "rev-vdW-DF2 single point on a slab in our DFT code, with a search for lower electronic states, 4 runs (136 to 144 atoms): 92 to 1,024 s each on 16 vCPUs (AMD EPYC).", "a search for a fragment's poses with the learned potential PET-MAD (108 atoms): 499 s on 16 vCPUs (AMD EPYC).", "a search for a step's saddles with the learned potential PET-MAD, 2 runs (108 to 144 atoms): 1,918 to 2,093 s each on 16 vCPUs (AMD EPYC, Intel Xeon).", "a search for a fragment's poses among spectators with the learned potential PET-MAD (144 atoms): 564 s on 16 vCPUs (Intel Xeon).", "rev-vdW-DF2 search for a saddle and its ends in our DFT code, with the learned potential PET-MAD choosing the steps (144 atoms): 3,660 s on 16 vCPUs (AMD EPYC).", "r²SCAN+rVV10 single point on a slab in our DFT code, with a search for lower electronic states, 2 runs (136 to 144 atoms): 489 to 569 s each on 16 vCPUs (AMD EPYC, Intel Xeon).", "optB88-vdW single point on a slab in our DFT code, with a search for lower electronic states, 2 runs (136 to 144 atoms): 135 to 145 s each on 16 vCPUs (AMD EPYC).", "RPBE single point on a slab in our DFT code, with a search for lower electronic states, 2 runs (136 to 144 atoms): 117 to 171 s each on 16 vCPUs (AMD EPYC, Intel Xeon).", "rev-vdW-DF2 force constants of an adsorbate by finite differences in our DFT code, 2 runs (144 atoms): 1,293 to 2,037 s each on 16 vCPUs (Intel Xeon)."]}